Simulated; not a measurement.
{"formula": "Y2ZnMnO6", "space_group": "P2_1/c", "property": "infrared spectrum", "method": {"name": "r²SCAN+U (U = 1.7 eV on Mn), from the harmonic vibrations at Γ and the Born charges, with those charges from Berry phases, and with the electronic permittivity in HSE06", "program": "dft", "known_error": "In our tests of r²SCAN on 200 measured infrared and Raman lines of 41 crystals, half of the frequencies were within 1.6% and nine in ten within 7%, soft ones worst, but no intensity was compared with a measurement; none of those tests was on a magnet."}, "notes": ["In our tests HSE06's electronic permittivity was 5% below the measured one in MnO, and 7 to 25% below PBEsol+U's in four oxides.", "By symmetry, the optical modes are 12Ag + 12Bg, seen in Raman spectra alone; and 17Au + 16Bu, seen in infrared spectra alone.", "Only a few kinds of bond are examined in naming a mode's motion, so it may also stretch others.", "The lines are at their harmonic, transverse frequencies. Stability away from Γ wasn't calculated. Intensities are areas, averaged over directions and for a mole of the formula as it's written. A relative one has the largest as 100, and is null where symmetry forbids the line. Brackets give the direction of the field that is absorbed. Only the main shares of the kinetic energy are given.", "The remaining notes are on the crystal's structure and ground state.", "In our tests on oxides, the gap in r²SCAN with a U missed measured ones by 0.5 eV on average, and was about as often too wide as too narrow.", "r²SCAN+U can choose the wrong magnetic order, or give one to a crystal that really has none."], "caution": "Some of these results are doubtful; see the notes after them.", "structure": {"cell": {"a": 5.246, "b": 5.579, "c": 9.141, "beta": 124.71}, "sites": [["Y", "4e", 0.2298, 0.0713, 0.7487], ["Zn", "2a", 0, 0, 0], ["Mn", "2d", 0.5, 0, 0.5], ["O", "4e", 0.1518, 0.184, 0.4478], ["O", "4e", 0.2627, 0.7095, 0.4416], ["O", "4e", 0.3685, 0.0381, 0.2599]], "relaxed_in": "r²SCAN+U (U = 1.7 eV on Mn)", "starting_structure": "a calculated one from the Alexandria database"}, "values": {"infrared_active_lines": 33, "strongest_line_cm-1": 436, "its_intensity_km_per_mol": 1132, "total_intensity_km_per_mol": 9095, "highest_polar_longitudinal_frequency_cm-1": 693, "lines": [{"frequency_cm-1": 104, "symmetry": "Au (∥ b)", "relative_intensity": 0, "raman_active": false, "kinetic_energy": "Y 66%, O 17%"}, {"frequency_cm-1": 127, "symmetry": "Au (∥ b)", "relative_intensity": 1, "raman_active": false, "kinetic_energy": "Y 48%, Zn 44%"}, {"frequency_cm-1": 137, "symmetry": "Bu (⊥ b)", "relative_intensity": 0, "raman_active": false, "kinetic_energy": "Zn 68%, Y 29%"}, {"frequency_cm-1": 140, "symmetry": "Bg", "relative_intensity": null, "raman_active": true, "kinetic_energy": "Y 91%"}, {"frequency_cm-1": 144, "symmetry": "Ag", "relative_intensity": null, "raman_active": true, "kinetic_energy": "Y 89%"}, {"frequency_cm-1": 159, "symmetry": "Au (∥ b)", "relative_intensity": 2, "raman_active": false, "kinetic_energy": "Zn 66%, Y 16%"}, {"frequency_cm-1": 165, "symmetry": "Bu (⊥ b)", "relative_intensity": 6, "raman_active": false, "kinetic_energy": "Y 28%, Mn 26%, Zn 23%"}, {"frequency_cm-1": 170, "symmetry": "Ag", "relative_intensity": null, "raman_active": true, "kinetic_energy": "Y 93%"}, {"frequency_cm-1": 177, "symmetry": "Au (∥ b)", "relative_intensity": 0, "raman_active": false, "kinetic_energy": "Zn 51%, Y 26%"}, {"frequency_cm-1": 178, "symmetry": "Ag", "relative_intensity": null, "raman_active": true, "kinetic_energy": "Y 79%, O 21%"}, {"frequency_cm-1": 180, "symmetry": "Bu (⊥ b)", "relative_intensity": 22, "raman_active": false, "kinetic_energy": "Zn 37%, Y 34%, O 22%"}, {"frequency_cm-1": 185, "symmetry": "Bg", "relative_intensity": null, "raman_active": true, "kinetic_energy": "Y 66%, O 34%"}, {"frequency_cm-1": 189, "symmetry": "Bu (⊥ b)", "relative_intensity": 14, "raman_active": false, "kinetic_energy": "Y 44%, Zn 42%"}, {"frequency_cm-1": 209, "symmetry": "Au (∥ b)", "relative_intensity": 1, "raman_active": false, "kinetic_energy": "Zn 64%, Y 22%"}, {"frequency_cm-1": 218, "symmetry": "Bg", "relative_intensity": null, "raman_active": true, "kinetic_energy": "Y 94%"}, {"frequency_cm-1": 220, "symmetry": "Bu (⊥ b)", "relative_intensity": 93, "raman_active": false, "kinetic_energy": "O 43%, Zn 28%, Y 17%"}, {"frequency_cm-1": 238, "symmetry": "Au (∥ b)", "relative_intensity": 24, "raman_active": false, "kinetic_energy": "O 49%, Zn 19%, Y 19%"}, {"frequency_cm-1": 244, "symmetry": "Bu (⊥ b)", "relative_intensity": 61, "raman_active": false, "kinetic_energy": "Zn 45%, O 30%, Mn 18%"}, {"frequency_cm-1": 257, "symmetry": "Au (∥ b)", "relative_intensity": 52, "raman_active": false, "kinetic_energy": "O 50%, Y 24%, Mn 19%"}, {"frequency_cm-1": 264, "symmetry": "Bg", "relative_intensity": null, "raman_active": true, "kinetic_energy": "O 75%, Y 25%"}, {"frequency_cm-1": 274, "symmetry": "Ag", "relative_intensity": null, "raman_active": true, "kinetic_energy": "O 77%, Y 23%"}, {"frequency_cm-1": 277, "symmetry": "Bu (⊥ b)", "relative_intensity": 0, "raman_active": false, "kinetic_energy": "O 31%, Y 30%, Mn 23%"}, {"frequency_cm-1": 282, "symmetry": "Au (∥ b)", "relative_intensity": 24, "raman_active": false, "kinetic_energy": "Mn 43%, O 32%"}, {"frequency_cm-1": 302, "symmetry": "Bg", "relative_intensity": null, "raman_active": true, "kinetic_energy": "O 93%"}, {"frequency_cm-1": 303, "symmetry": "Ag", "relative_intensity": null, "raman_active": true, "kinetic_energy": "O 92%"}, {"frequency_cm-1": 318, "symmetry": "Au (∥ b)", "relative_intensity": 0, "raman_active": false, "kinetic_energy": "O 70%, Mn 17%"}, {"frequency_cm-1": 330, "symmetry": "Bg", "relative_intensity": null, "raman_active": true, "kinetic_energy": "O 92%"}, {"frequency_cm-1": 345, "symmetry": "Bu (⊥ b)", "relative_intensity": 0, "raman_active": false, "kinetic_energy": "O 84%"}, {"frequency_cm-1": 349, "symmetry": "Ag", "relative_intensity": null, "raman_active": true, "kinetic_energy": "O 98%"}, {"frequency_cm-1": 359, "symmetry": "Au (∥ b)", "relative_intensity": 0, "raman_active": false, "kinetic_energy": "O 86%"}, {"frequency_cm-1": 381, "symmetry": "Bu (⊥ b)", "relative_intensity": 8, "raman_active": false, "kinetic_energy": "O 80%"}, {"frequency_cm-1": 396, "symmetry": "Au (∥ b)", "relative_intensity": 7, "raman_active": false, "kinetic_energy": "O 74%, Mn 21%"}, {"frequency_cm-1": 410, "symmetry": "Bu (⊥ b)", "relative_intensity": 7, "raman_active": false, "kinetic_energy": "O 50%, Mn 41%"}, {"frequency_cm-1": 418, "symmetry": "Ag", "relative_intensity": null, "raman_active": true, "kinetic_energy": "O 98%"}, {"frequency_cm-1": 420, "symmetry": "Bg", "relative_intensity": null, "raman_active": true, "kinetic_energy": "O 96%"}, {"frequency_cm-1": 427, "symmetry": "Au (∥ b)", "relative_intensity": 72, "raman_active": false, "kinetic_energy": "O 49%, Mn 48%"}, {"frequency_cm-1": 436, "symmetry": "Bu (⊥ b)", "relative_intensity": 100, "raman_active": false, "kinetic_energy": "O 59%, Mn 40%"}, {"frequency_cm-1": 445, "symmetry": "Ag", "relative_intensity": null, "raman_active": true, "kinetic_energy": "O 98%"}, {"frequency_cm-1": 451, "symmetry": "Bu (⊥ b)", "relative_intensity": 97, "raman_active": false, "kinetic_energy": "O 60%, Mn 37%"}, {"frequency_cm-1": 462, "symmetry": "Bg", "relative_intensity": null, "raman_active": true, "kinetic_energy": "O 99%"}, {"frequency_cm-1": 469, "symmetry": "Ag", "relative_intensity": null, "raman_active": true, "kinetic_energy": "O 100%"}, {"frequency_cm-1": 473, "symmetry": "Au (∥ b)", "relative_intensity": 30, "raman_active": false, "kinetic_energy": "O 85%"}, {"frequency_cm-1": 484, "symmetry": "Au (∥ b)", "relative_intensity": 34, "raman_active": false, "kinetic_energy": "O 88%"}, {"frequency_cm-1": 504, "symmetry": "Ag", "relative_intensity": null, "raman_active": true, "kinetic_energy": "O 100%", "motion": "stretches Mn–O"}, {"frequency_cm-1": 510, "symmetry": "Bg", "relative_intensity": null, "raman_active": true, "kinetic_energy": "O 98%"}, {"frequency_cm-1": 516, "symmetry": "Ag", "relative_intensity": null, "raman_active": true, "kinetic_energy": "O 100%"}, {"frequency_cm-1": 522, "symmetry": "Bu (⊥ b)", "relative_intensity": 1, "raman_active": false, "kinetic_energy": "O 98%"}, {"frequency_cm-1": 525, "symmetry": "Bu (⊥ b)", "relative_intensity": 9, "raman_active": false, "kinetic_energy": "O 84%", "motion": "stretches Mn–O"}, {"frequency_cm-1": 539, "symmetry": "Au (∥ b)", "relative_intensity": 33, "raman_active": false, "kinetic_energy": "O 93%", "motion": "stretches Mn–O"}, {"frequency_cm-1": 549, "symmetry": "Bg", "relative_intensity": null, "raman_active": true, "kinetic_energy": "O 100%"}, {"frequency_cm-1": 556, "symmetry": "Au (∥ b)", "relative_intensity": 2, "raman_active": false, "kinetic_energy": "O 82%, Mn 17%", "motion": "stretches Mn–O"}, {"frequency_cm-1": 557, "symmetry": "Bu (⊥ b)", "relative_intensity": 54, "raman_active": false, "kinetic_energy": "O 91%", "motion": "stretches Mn–O"}, {"frequency_cm-1": 572, "symmetry": "Bu (⊥ b)", "relative_intensity": 45, "raman_active": false, "kinetic_energy": "O 85%", "motion": "stretches Mn–O"}, {"frequency_cm-1": 599, "symmetry": "Au (∥ b)", "relative_intensity": 2, "raman_active": false, "kinetic_energy": "O 73%, Mn 26%", "motion": "stretches Mn–O"}, {"frequency_cm-1": 611, "symmetry": "Bg", "relative_intensity": null, "raman_active": true, "kinetic_energy": "O 99%", "motion": "stretches Mn–O"}, {"frequency_cm-1": 644, "symmetry": "Bg", "relative_intensity": null, "raman_active": true, "kinetic_energy": "O 98%", "motion": "stretches Mn–O"}, {"frequency_cm-1": 661, "symmetry": "Ag", "relative_intensity": null, "raman_active": true, "kinetic_energy": "O 100%", "motion": "stretches Mn–O"}]}, "ground_state": {"method": "r²SCAN+U", "program": "dft", "energy_above_hull_meV_per_atom": 0, "magnetic_order": "ferromagnetic"}, "notes_on_the_results": {"notes": ["The second strongest line, at 451 cm⁻¹, is 97% as strong as the strongest, so a small error could make them change places.", "The Born charges, as means over directions and each element's atoms, are 3.88 for Y, 2.77 for Zn, 3.92 for Mn and −2.41 for O. A line's dipole needn't follow from the mean Born charges, since their principal values run from −3.60 to −1.57 for O."]}, "run_times": {"this_property": ["r²SCAN+U finite-difference Γ-point phonons with their ground state (20 atoms, 72 k-points, spin-polarised): 5.8 min on 16 vCPUs (Intel Xeon).", "r²SCAN+U single point with Berry-phase polarisation, 31 runs (20 atoms, 144 k-points, spin-polarised): 16 to 83 s each on 16 vCPUs, summing to 23 min.", "HSE06 single point (20 atoms, 24 k-points, spin-polarised): 45 s on 16 vCPUs (Intel Xeon).", "HSE06 DFPT permittivity and Born charges with their ground state (20 atoms, 24 k-points, further k-points of its own for the field's response, spin-polarised): 5.9 min on 32 vCPUs (Intel Xeon).", "Together these used 11 vCPU-hours."]}}